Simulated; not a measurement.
{"formula": "C22H16CuN10O6", "space_group": "P-1", "property": "magnetic ground state among collinear orders", "method": {"name": "r²SCAN+rVV10", "program": "dft", "known_error": "On insulators without a U in our tests, it told rightly whether a magnet has a net moment or is an antiferromagnet in 124 of 135, missed measured ordered moments by 0.4 μB on average, and gave an order to 9 of 22 that really have none. Its competing phases and elements may have used any of our builds. Put on one zero, their energies agreed within 0.13 meV per atom in nine of ten, but about one magnetic run in fifty ended in another state."}, "notes": ["The moments are spins alone, and a site's is that within a sphere whose radius is about 0.4 of its atom's shortest bond.", "A label such as N1 counts that element's sites, in the structure's order.", "Without a U, the gap in r²SCAN+rVV10 of a compound with moments on an open d shell can be several times too narrow."], "caution": "Some of these results are doubtful; see the notes after them.", "structure": {"cell": {"a": 6.95, "b": 8.857, "c": 9.724, "alpha": 76.06, "beta": 76.04, "gamma": 67.52}, "sites": [["Cu", "1a", 0, 0, 0], ["C", "2i", 0.0363, 0.4441, 0.1828], ["C", "2i", 0.1321, 0.7394, 0.8333], ["C", "2i", 0.1365, 0.6084, 0.7758], ["C", "2i", 0.1746, 0.1439, 0.4858], ["C", "2i", 0.197, 0.2397, 0.0296], ["C", "2i", 0.2063, 0.3665, 0.0854], ["C", "2i", 0.2353, 0.2728, 0.5023], ["C", "2i", 0.288, 0.0467, 0.3841], ["C", "2i", 0.293, 0.8141, 0.7925], ["C", "2i", 0.4087, 0.3039, 0.4168], ["C", "2i", 0.4742, 0.7968, 0.6873], ["O", "2i", 0.1377, 0.8336, 0.2149], ["O", "2i", 0.375, 0.6792, 0.3476], ["O", "2i", 0.3886, 0.6162, 0.1417], ["N", "2i", 0.0323, 0.1872, 0.0689], ["N", "2i", 0.2668, 0.9407, 0.8573], ["N", "2i", 0.3026, 0.7082, 0.2338], ["N", "2i", 0.4128, 0.0078, 0.8035], ["N", "2i", 0.4607, 0.0785, 0.3006], ["H", "2i", 0.0384, 0.5472, 0.2231], ["H", "2i", 0.0377, 0.1221, 0.5558], ["H", "2i", 0.1427, 0.3477, 0.5844], ["H", "2i", 0.2585, 0.9435, 0.363], ["H", "2i", 0.2746, 0.5472, 0.7033], ["H", "2i", 0.324, 0.179, 0.9503], ["H", "2i", 0.3424, 0.4054, 0.0491], ["H", "2i", 0.4538, 0.404, 0.4271]], "relaxed_in": "r²SCAN+rVV10", "starting_structure": "a measured one from the Crystallography Open Database"}, "values": {"magnetic_order": "ferromagnetic", "kind_of_order_is_decided_in_this_method": false, "net_moment_μB_per_formula_unit": 1.0, "magnetisation_T": 0.022, "site_moments_μB": {"Cu": 0.67, "N1": 0.06, "N2": 0.05}}, "ground_state": {"method": "r²SCAN+rVV10", "program": "dft", "energy_above_hull_meV_per_atom": 400}, "notes_on_the_results": {"notes": ["The lowest orders that were compared lie within 1 meV per magnetic atom of each other, so in this method the crystal would order only below about 10 K, if at all, unless other pairs of spins couple more strongly.", "The magnetic order is undecided, since the lowest states are too close to rank with confidence. One of them has opposed spins and no net moment, and the values are for another.", "This is the lowest state found from nine collinear starts. With the full k-points, and relaxed only where that promised a gain, the best other state, in which the share of Cu–Cu pairs that are opposed is none at 6.95 Å, all at 8.86 Å and all at 9.72 Å, lies within 0.1 meV per Cu of it."]}}